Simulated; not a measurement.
{"formula": "Ni4Ge3Si", "space_group": "P2_1/m", "property": "core-level shift in X-ray photoemission", "of": {"line": "Ni 2p", "reference": "NiAl, in space group 221"}, "method": {"name": "r²SCAN without spin–orbit coupling, with a core electron lifted to the Fermi level on one atom in a supercell of 64 atoms, and the valence electrons relaxed (ΔSCF). Our own script subtracts the reference crystal's result", "program": "VASP 6.6.1", "known_error": "In our tests on 43 lines of metals it missed the measured shifts by 0.3 eV on average, and Pd's and Pt's in intermetallics were about 0.6 too high."}, "notes": ["The sites of Ni are numbered as the structure lists them, and a value without a site is the mean over its atoms.", "A positive shift is a higher binding energy than the reference's. The initial-state part is from the level's depth in the ground state, and the screening part is positive where the hole is screened less well than in the reference. Satellites, vibrations and surfaces are left out.", "The level's depth is from the crystal's own cell, and the screening part from two runs of the supercell with the same settings, with the hole and without. There the hole's atom is a species of its own, and the others may have softer PAW files.", "The reference was calculated at its measured structure."], "values": {"binding_energy_from_the_fermi_level_eV": 853.19, "binding_energy_shift_eV": 0.39, "initial_state_part_eV": 0.41, "screening_part_eV": -0.02, "binding_energy_from_the_fermi_level_by_site_eV": {"Ni1": 853.26, "Ni2": 853.17, "Ni3": 853.17, "Ni4": 853.18}, "binding_energy_shift_by_site_eV": {"Ni1": 0.46, "Ni2": 0.37, "Ni3": 0.37, "Ni4": 0.38}, "initial_state_part_by_site_eV": {"Ni1": 0.46, "Ni2": 0.39, "Ni3": 0.39, "Ni4": 0.4}, "screening_part_by_site_eV": {"Ni1": 0.0, "Ni2": -0.03, "Ni3": -0.02, "Ni4": -0.02}, "counted_from": "the Fermi level", "reference_counted_from": "the Fermi level"}, "structure": {"cell": {"a": 5.28, "b": 3.406, "c": 11.514, "beta": 90.03}, "sites": [["Ni", "2e", 0.001, 0.25, 0.0984], ["Ni", "2e", 0.482, 0.25, 0.1567], ["Ni", "2e", 0.502, 0.25, 0.6577], ["Ni", "2e", 0.9933, 0.25, 0.5986], ["Ge", "2e", 0.3103, 0.25, 0.4579], ["Ge", "2e", 0.3122, 0.25, 0.9554], ["Ge", "2e", 0.8114, 0.25, 0.2903], ["Si", "2e", 0.8144, 0.25, 0.7921]], "relaxed_in": "r²SCAN", "starting_structure": "an ordered model of a disordered alloy, made by putting other elements into a structure from the Materials Project or the Crystallography Open Database and relaxing it with the learned potential PET-OMat"}, "ground_state": {"method": "r²SCAN", "program": "our DFT code", "energy_above_hull_meV_per_atom": 21, "magnetic_order": "none"}, "run_times": {"this_property": ["VASP, r²SCAN ground state with its core levels, 2 runs: 33 s (2 atoms, 8,788 k-points) and 18 min (16 atoms, 420 k-points) on 16 vCPUs (Intel Xeon).", "VASP, r²SCAN ΔSCF core-level binding energy from a ground state and a core-hole run, 5 runs: from 3.7 min (32 atoms, 4×4×4 k-mesh) to 25 min (64 atoms, 30 k-points) on 16 vCPUs, summing to 83 min.", "Together these used 27 vCPU-hours.", "Its runs, timed or not, include those on its reference."]}}